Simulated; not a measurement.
{"formula": "Ba2Pd6AlB", "space_group": "R-3m", "property": "plasma frequency and Fermi velocity", "method": {"name": "r²SCAN", "program": "The DFT code and BoltzTraP2 26.3.1", "known_error": "In our tests on 28 metals, its plasma frequencies missed the measured ones by 13% in the median and were mostly too high, most of all in the magnets Fe and FeSn, at 1.7 and 2.6 times the measured."}, "notes": ["BoltzTraP2 interpolated the bands from 146 irreducible k-points. The sums over the Fermi surface are at 300 K, without spin–orbit coupling. The plasma frequency is Drude's, unscreened. All electrons are taken to have one mean free path λ, which isn't calculated. Correlations that make electrons heavier are left out."], "structure": {"cell": {"a": 6.033, "c": 18.635}, "sites": [["Ba", "6c", 0, 0, 0.2783], ["Pd", "18h", 0.1545, 0.8455, 0.1095], ["Al", "3a", 0, 0, 0], ["B", "3b", 0, 0, 0.5]], "relaxed_in": "r²SCAN", "starting_structure": "a calculated one from the Alexandria database"}, "values": {"plasma_frequency_eV": 3.27, "rms_fermi_velocity_1e5_m_per_s": 4.38, "resistivity_times_mean_free_path_1e-16_ohm_m2": 21.7, "lowest_plasma_frequency_eV": 2.57, "highest_plasma_frequency_eV": 3.57, "resistivity_times_mean_free_path_along_best_axis_1e-16_ohm_m2": 18.9, "resistivity_times_mean_free_path_along_worst_axis_1e-16_ohm_m2": 30.6}, "ground_state": {"method": "r²SCAN", "program": "dft", "energy_above_hull_meV_per_atom": 89, "magnetic_order": "none"}, "notes_on_the_results": {"notes": ["The plasma frequency is 3.57 eV in the ab plane and 2.57 along c, with a root mean square of 3.27. On their own k-mesh, these sums have 0.42 states per eV and atom at the Fermi level.", "The resistivity times λ is 18.9 × 10⁻¹⁶ Ω m² in the ab plane and 30.6 along c, with a harmonic mean of 21.7."]}, "run_times": {"this_property": ["r²SCAN single point with band energies (10 atoms, 245 k-points, bands at 49 k-points): 33 s on 4 vCPUs (Intel Xeon).", "r²SCAN single point with band energies, 2 runs (10 atoms, 245 k-points): 7 s (bands at 146 k-points) and 17 s (bands at 320 k-points) on 16 vCPUs (AMD EPYC).", "BoltzTraP2, band interpolation and Boltzmann transport, 2 runs (10 atoms, 4 bands): 4 s (49 irreducible k-points) and 5 s (146 irreducible k-points) on 4 vCPUs (AMD EPYC).", "Together these used 9.2 vCPU-minutes."]}}